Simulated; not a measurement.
{"formula": "K2TiSi3O9", "space_group": "R3", "property": "electric field gradients and quadrupole couplings", "method": {"name": "r²SCAN", "program": "dft", "known_error": "In our tests on 74 crystals, 83 quadrupole couplings of various elements lay typically 10% from the measured ones, and within 25% four times in five, though small ones can be far off."}, "notes": ["The gradients are for atoms at rest. Vzz is the tensor's principal value of largest size. A coupling is the size of eQVzz/h, for the isotope's tabulated quadrupole moment Q (Stone, IAEA, INDC(NDS)-0833, 2021). A site's number counts its element's sites in the structure's order.", "The remaining notes are on the crystal's structure and ground state.", "In a wide-gap oxide of Ti, V, Nb, Ta, Mo or W, the gap in r²SCAN is typically 0 to 15% below the measured edge of absorption, by our tests."], "values": {"sites": {"K1": {"Vzz_1e21_V_per_m2": -0.73, "asymmetry": 0.0, "isotope": "39K", "quadrupole_coupling_size_MHz": 1.06, "highest_NQR_line_MHz": 0.532}, "K2": {"Vzz_1e21_V_per_m2": -1.95, "asymmetry": 0.45, "isotope": "39K", "quadrupole_coupling_size_MHz": 2.84, "highest_NQR_line_MHz": 1.47}, "Ti1": {"Vzz_1e21_V_per_m2": 0.48, "asymmetry": 0.0, "Vzz_axis": "along c", "isotope": "49Ti", "quadrupole_coupling_size_MHz": 2.87, "highest_NQR_line_MHz": 0.616}, "Ti2": {"Vzz_1e21_V_per_m2": 0.92, "asymmetry": 0.0, "Vzz_axis": "along c", "isotope": "49Ti", "quadrupole_coupling_size_MHz": 5.52, "highest_NQR_line_MHz": 1.18}, "Si1": {"Vzz_1e21_V_per_m2": -2.45, "asymmetry": 0.28}, "Si2": {"Vzz_1e21_V_per_m2": -2.74, "asymmetry": 0.56}, "O1": {"Vzz_1e21_V_per_m2": 6.71, "asymmetry": 0.65, "isotope": "17O", "quadrupole_coupling_size_MHz": 4.15, "highest_NQR_line_MHz": 1.16}, "O2": {"Vzz_1e21_V_per_m2": 5.08, "asymmetry": 0.4, "isotope": "17O", "quadrupole_coupling_size_MHz": 3.14, "highest_NQR_line_MHz": 0.915}, "O3": {"Vzz_1e21_V_per_m2": 5.13, "asymmetry": 0.48, "isotope": "17O", "quadrupole_coupling_size_MHz": 3.18, "highest_NQR_line_MHz": 0.916}, "O4": {"Vzz_1e21_V_per_m2": 6.88, "asymmetry": 0.67, "isotope": "17O", "quadrupole_coupling_size_MHz": 4.26, "highest_NQR_line_MHz": 1.19}, "O5": {"Vzz_1e21_V_per_m2": 5.16, "asymmetry": 0.38, "isotope": "17O", "quadrupole_coupling_size_MHz": 3.19, "highest_NQR_line_MHz": 0.933}, "O6": {"Vzz_1e21_V_per_m2": 4.94, "asymmetry": 0.39, "isotope": "17O", "quadrupole_coupling_size_MHz": 3.06, "highest_NQR_line_MHz": 0.891}}}, "structure": {"cell": {"a": 10.049, "c": 14.774}, "sites": [["K", "3a", 0, 0, 0], ["K", "9b", 0.0054, 0.7733, 0.5002], ["Ti", "3a", 0, 0, 0.2759], ["Ti", "3a", 0, 0, 0.758], ["Si", "9b", 0.0696, 0.3445, 0.3305], ["Si", "9b", 0.1189, 0.35, 0.8298], ["O", "9b", 0.0325, 0.3564, 0.2235], ["O", "9b", 0.045, 0.1763, 0.3516], ["O", "9b", 0.0783, 0.8943, 0.8352], ["O", "9b", 0.0885, 0.3867, 0.7255], ["O", "9b", 0.179, 0.1272, 0.1967], ["O", "9b", 0.1848, 0.092, 0.6827]], "relaxed_in": "r²SCAN", "starting_structure": "a measured one from the Crystallography Open Database"}, "ground_state": {"method": "r²SCAN", "program": "dft", "energy_above_hull_meV_per_atom": 5, "magnetic_order": "none"}, "notes_on_the_results": {"notes": ["The remaining notes are on the crystal's structure and ground state.", "The crystal lies 5 meV per atom above another structure of this formula, a measured one (COD 9007381) in space group P6_3/m."]}, "run_times": {"this_property": ["r²SCAN single point with electric field gradients (30 atoms, 108 k-points): 13 s on 16 vCPUs (AMD EPYC)."]}}